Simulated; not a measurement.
{"formula": "Ni5CuAl4", "space_group": "P4/mmm", "property": "optical response and colour of a metal", "method": {"name": "r²SCAN", "program": "dft", "known_error": "In our tests on 21 metals, its reflectance near 633 nm missed the measured one by 4 percentage points in the median, but by 19 to 28 in copper, TiN and AuAl₂, and in an earlier test by 38 in VN."}, "notes": ["The spectrum is that of independent particles, without local fields or spin–orbit coupling. The free electrons' damping isn't calculated, but taken as 0.1 eV. The transitions between bands are smeared by 0.1 eV, and their lifetimes, which would smooth peaks and dips, are left out.", "A reflectance is a flat surface's at normal incidence, and the colour is that of its mirror reflection in daylight. They and ε are means over polarisations. The film is free-standing and has that mean ε, and the sunlight is AM1.5G. The sphere is far smaller than the wavelength, and a value for a range is a mean over photon energy.", "The lowest plasmon is taken as the first energy at which ε₁ rises through zero with an ε₂ under 2, or under 5 if that zero is sharp. The strongest peak of energy loss can lie far higher. Over 8 eV ε₁ often grazes zero, so the plasmon can be many eV wide, and another zero could have counted. Its energy hasn't been tested against measurement."], "structure": {"cell": {"a": 2.865, "c": 14.065}, "sites": [["Ni", "1a", 0, 0, 0], ["Ni", "2g", 0, 0, 0.204], ["Ni", "2g", 0, 0, 0.402], ["Cu", "1d", 0.5, 0.5, 0.5], ["Al", "2h", 0.5, 0.5, 0.1019], ["Al", "2h", 0.5, 0.5, 0.3062]], "relaxed_in": "r²SCAN", "starting_structure": "a calculated one from the Alexandria database"}, "values": {"unscreened_plasma_energy_of_free_electrons_eV": 5.88, "least_unscreened_plasma_energy_over_polarisations_eV": 4.77, "polarisation_of_plasmon_and_onset": "across c", "lowest_plasmon_eV": 17.57, "interband_onset_eV": null, "reflectance_percent": {"450 nm": 42, "550 nm": 47, "633 nm": 56, "650 nm": 57}, "permittivity_at_633_nm": {"ε1": -5.0, "ε2": 11}, "interband_ε2": {"0.5 eV": 43, "0.75 eV": 23, "1 eV": 22, "1.25 eV": 19, "1.5 eV": 16, "2 eV": 10, "3 eV": 9.6, "5 eV": 10}, "plasmonic_quality_−ε1/ε2_at_633_nm": 0.48, "colour_CIELAB": {"L*": 75, "a*": 5, "b*": 7, "C*": 8}, "sunlight_absorbed_by_an_opaque_piece_percent": 37, "daylight_through_a_10_nm_film_percent": 40, "width_of_hyperbolic_range_eV": 0.0, "absorption_of_a_small_sphere_in_water_um2_per_um3": {"400 to 700 nm": 24, "700 to 1350 nm": 5.9}, "mean_interband_ε2_from_800_to_2500_nm": 22}, "ground_state": {"method": "r²SCAN", "program": "dft", "energy_above_hull_meV_per_atom": 18, "magnetic_order": "none"}, "notes_on_the_results": {"notes": ["The free electrons' plasma energy is 5.88 eV (6.4 across c and 4.8 along c). The plasmon is given for light polarised across c, where the crystal conducts best. That polarisation's ε₁ first rises through zero at 3.43 eV, but with an ε₂ of 7.2 that is too damped to count as a plasmon. The lowest zero that is sharp, or has little loss, is the plasmon at 17.57 eV.", "Up to 8 eV, the mean ε₂ of the transitions between bands has a local peak of 11 at 4.7 eV. For light polarised across c, the ε₂ of the transitions between bands is already over 1 at 0.3 eV, the lowest energy that is looked at, so no onset is given. A clear window, in which it stays under 1 just above the plasmon, is looked for only where the plasmon lies under 5 eV.", "At 633 nm, depending on the polarisation, it reflects 58% across c and 50% along c, a contrast of 8 points.", "Between 0.5 and 5 eV, a small sphere of it in water absorbs with its most prominent peak at 3.51 eV, where its cross-section for each volume is 41 μm² per μm³ and ε is 0.38 + 7.0i. The sphere's plasmon needs ε₁ near −3.5 and a small ε₂.", "From 2.52 eV to 3.20 eV, ε₁ is negative for one polarisation and positive for another, and that is the widest of several such stretches. But to count as hyperbolic it has to be larger in size than ε₂ in both, and no such range is 0.05 eV wide. Within that stretch it comes nearest at 3.05 eV, where ε is −0.87 + 9.2i across c and 1.0 + 10i along c."]}, "run_times": {"this_property": ["r²SCAN single point with independent-particle optics (10 atoms, 484 k-points, 242-point k-mesh for the optics, 127 bands, k·p interpolation between the k-points): 98 s on 4 vCPUs (AMD EPYC)."]}}